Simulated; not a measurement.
{"formula": "ScBi", "space_group": "P6_3/mmc", "property": "orbital make-up of the electronic states", "method": {"name": "r²SCAN+rVV10, with Löwdin's projections of the states", "program": "our DFT code", "known_error": "In our tests on 61 crystals, our DFT code and VASP agreed within 0.05 eV on a centre and 1 point on a share nine times in ten, but another choice of orbitals often changes a share by 10 to 60% of itself, and typically moves a centre by 0.1 eV, or by 0.3 for an early metal's d and 0.7 for a metal's p."}, "notes": ["Our DFT code projects the states on free atoms' orbitals, made orthogonal by Löwdin's method, and our own script averages over energy, so counts and shares are approximate.", "A shell's centre is the mean energy of the middle 80% of its filled states, over all its element's atoms, and its marks are the means around their 10% and 90% points. Its count includes its share of the bonds, so a formally empty shell has one too.", "Energies are from the Fermi level, and states are counted down to −17 eV. A shell may have gaps between its marks, so its centre is a mean and needn't be a level. Weight in a distant band can pull a mark far out, and the centre too.", "Densities of states are of both spins, and are converged to about 5%, except beside narrow peaks and in dips. Those at the Fermi level are averaged over about 0.1 eV, so beside a steep edge they take in its tail.", "The rest of the states lies in shells that aren't named, such as most elements' outer s, or in no orbital, as between the atoms. Most metals' empty p shells aren't projected on, so their neighbours' counts and shares take in part of that weight.", "The d shell of Sc is wide enough to take in part of the neighbours' states, so its weight in the filled states and at the Fermi level can be too high.", "These states are calculated without spin–orbit coupling, which would split Bi 6p."], "structure": {"cell": {"a": 4.232, "c": 7.036}, "sites": [["Sc", "2a", 0, 0, 0], ["Bi", "2c", "1/3", "2/3", 0.25]], "relaxed_in": "r²SCAN+rVV10", "starting_structure": "a calculated one from the Alexandria database"}, "values": {"filled_shells": {"Sc 3d": {"electrons_per_atom": 1.7, "centre_eV": -2.01, "lower_mark_eV": null, "upper_mark_eV": -0.9}, "Bi 6s": {"electrons_per_atom": 1.7, "centre_eV": -10.94, "lower_mark_eV": -11.5, "upper_mark_eV": -10.0}, "Bi 6p": {"electrons_per_atom": 4.0, "centre_eV": -2.46, "lower_mark_eV": -4.0, "upper_mark_eV": -1.2}}, "states_at_the_fermi_level_per_eV_per_atom": 0.2, "mean_states_per_eV_per_atom_in_ranges_from_the_fermi_level": {"−1.5 to 0 eV": 0.4, "−0.3 to 0 eV": 0.12, "0 to 0.3 eV": 0.33, "0 to 1.5 eV": 0.79}, "shares_at_the_fermi_level_percent": {"Sc 3d": 80, "Bi 6p": 16, "the rest": 4}, "states_at_the_fermi_level_per_eV_per_atom_of_its_element": {"Sc 3d": 0.32, "Bi 6s": 0.001, "Bi 6p": 0.063}}, "ground_state": {"method": "r²SCAN+rVV10", "program": "our DFT code", "energy_above_hull_meV_per_atom": 0, "magnetic_order": "none"}, "notes_on_the_results": {"notes": ["Part of Sc 3d lies far down, among the s bands, which pull its lower mark down to −6.1 eV, so that isn't given as a value.", "Within 1.5 eV of the Fermi level the density of states, per eV and atom and averaged over about 0.1 eV, is highest (1.73) at the upper end of that range. Within 1.5 eV of the Fermi level it is lowest (0.10) at −0.25 eV."]}, "run_times": {"this_property": ["Our DFT code, r²SCAN+rVV10 single point with density of states (4 atoms, 500 k-points, 3,240-point k-mesh for the density of states): 17 s on 4 vCPUs (AMD EPYC)."]}}